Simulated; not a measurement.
{"material": "amorphous SiO₂/largely crystalline HfO₂ with an oxide layer of 75% Nb and 25% Ca", "family": "dipole layers between amorphous silica and largely crystalline hafnia", "design": {"dopant": "Ca", "codopant": "Nb", "share": 75}, "added_cations_1e14_per_cm2": {"Ca": 1.81, "Nb": 5.44}, "method": "Learned potentials made this structure. NEP89 quenched the two films, and PET-MAD relaxed them, and then, with every mass set to 25 u, melted the middle of the stack at 5000 K, held it at 3200 K for 4.5 ps, cooled it to 1400 K in 9 ps and then to 100 K, and relaxed it. r²SCAN at 500 eV (PAW, Γ point, dipole correction) then relaxed it for up to 12 steps, towards 0.12 eV/Å. Atoms tagged 0 stayed where the potentials put them, and those tagged 2 moved as one body. The undoped stacks' and crystalline oxides' values were calculated beforehand in the DFT code, with the same PAW files. A threshold shift is the vacuum step of a blank, which is the same stack with a layer of HfO₂, less this stack's.", "check_against_measurements": "This method missed its check: for six elements, differences between mean shifts were 0.32 V off, where 0.25 was allowed and predicting no change gives 0.44. That supports a large change's direction, and not its size. The other quantities are unchecked. No measured shift was compared for Ca. No measured shift was compared for Nb.", "limits": "There is no silicon channel, gate metal or fixed charge, and the layer was put at the interface by hand. The potentials have no explicit long-range electrostatics. PET-MAD's energies favour large dipoles more than r²SCAN's do, so it probably exaggerates differences between layers. The slab's free faces can set its gap. The melt's height is fixed by an assumed volume for each oxide, which the added thickness mostly repeats.", "note": "This is one small glass. Its step scatters from glass to glass by 0.6 to 1.2 V, depending on the layer, so only the mean of many is a prediction. A state's shares are as the DFT code divides it among the atoms, and another division would give other shares.", "zero_of_the_shifts": "The blank only adds HfO₂ to HfO₂, which should shift nothing, yet its vacuum step lies 0.26 ± 0.05 V from that of the stack with no layer, for an unknown cause. So the zero of these shifts is unsure by about that much, and those from the blank were mostly more negative than the measured ones.", "threshold_shift_of_all_cells_V": {"mean": -0.289, "standard_error": 0.073, "cells": 126, "mean_from_the_stack_with_no_layer": -0.029}, "r2SCAN": {"vacuum_step_hafnia_less_silica_eV": -2.143, "slab_gap_eV": 3.393, "highest_filled_state_shares": {"O": 0.96, "Si": 0.03, "Hf": 0.0, "Nb": 0.01, "Ca": 0.01}, "lowest_empty_state_shares": {"O": 0.32, "Si": 0.01, "Hf": 0.02, "Nb": 0.65, "Ca": 0.0}, "threshold_shift_V": 1.193, "largest_force_left_eV_per_angstrom": 0.086, "dopants": {"Ca": {"effective_coordination_number": 5.66, "oxygen_bond_angstrom": 2.376, "share_of_its_oxygens_on_Si": 0.18, "share_of_its_oxygens_on_Hf": 0.27}, "Nb": {"effective_coordination_number": 4.61, "oxygen_bond_angstrom": 1.921, "share_of_its_oxygens_on_Si": 0.35, "share_of_its_oxygens_on_Hf": 0.38}}, "Si_O_Si_bridges": 43, "oxygens_on_one_Si": 10, "O_O_bonds": 0}, "structure_from_the_learned_potentials": {"cell_angstrom": [10.5, 10.5, 29.0], "elements": "O O O O Si O O Si O O O Si O O Si O O Si O O O O O O O O O O Si O Si O Si O O Si O Si O O O O Si O Si O O Si O O Si Si Si O O Si O O O O O Si Si O Si Si O Si Si Si O O O O O O O O O O Hf Hf Hf Hf Hf O Hf O O Hf Hf O O O O O O O O Hf O O O Hf Hf O Hf O O Hf Hf O Hf O O Hf O O O O O O Hf O O Hf Hf Hf O O Hf Hf Hf O Hf O O O O O O O O O O O O Nb O O Nb O Nb O O O Nb O O Nb Ca O O Ca O Nb O O O", "tags": "0100001010110000100011001011011001110111011010101010100011111110001101102121212122212111221212222211221212211112222121111221121121112222111112211111111111111111111111111", "positions_angstrom": [[1.927, 1.31, 7.435], [7.476, 8.453, 12.798], [3.949, 4.829, 5.664], [0.362, 1.265, 5.314], [1.901, 1.433, 5.802], [4.692, 8.739, 5.18], [4.41, 2.838, 17.843], [2.369, 4.428, 5.794], [5.494, 7.895, 14.451], [0.579, 6.617, 7.238], [1.428, 6.784, 12.152], [2.366, 5.44, 11.872], [9.398, 4.539, 7.015], [5.057, 4.369, 7.864], [8.849, 8.543, 5.859], [2.846, 0.21, 5.288], [9.464, 0.672, 11.488], [0.757, 1.27, 8.551], [10.086, 7.746, 5.138], [2.122, 8.178, 5.659], [9.717, 9.049, 9.788], [9.275, 3.82, 11.062], [7.41, 8.107, 5.226], [7.438, 3.297, 8.24], [6.383, 4.434, 10.409], [5.612, 6.641, 6.473], [4.68, 7.751, 9.068], [3.149, 8.442, 11.068], [5.364, 5.053, 6.434], [1.358, 4.251, 11.391], [6.467, 0.619, 9.833], [6.166, 9.104, 7.298], [8.04, 3.655, 6.763], [6.899, 0.304, 11.367], [0.1, 5.209, 9.328], [8.381, 8.94, 8.889], [9.86, 1.13, 7.747], [10.453, 10.098, 10.764], [8.242, 0.678, 13.842], [0.586, 2.677, 9.377], [2.357, 2.89, 5.24], [0.755, 9.336, 11.932], [7.133, 7.566, 11.429], [6.804, 4.389, 5.952], [8.062, 1.018, 12.271], [1.598, 4.3, 7.249], [5.531, 7.322, 11.515], [5.981, 8.136, 5.99], [7.48, 9.343, 15.41], [1.528, 5.65, 5.039], [7.954, 0.406, 15.414], [9.491, 1.085, 6.16], [6.079, 3.625, 9.036], [8.904, 10.156, 5.708], [3.611, 9.394, 7.486], [0.962, 7.053, 5.72], [2.862, 4.965, 13.303], [7.672, 10.462, 8.896], [7.409, 8.094, 9.902], [1.045, 0.241, 9.746], [8.007, 6.242, 11.645], [7.107, 8.163, 14.363], [4.229, 7.326, 10.553], [8.875, 8.168, 7.434], [4.966, 9.235, 8.377], [0.256, 5.11, 7.753], [3.469, 5.885, 10.745], [0.178, 3.926, 10.32], [3.306, 9.262, 5.886], [1.961, 8.309, 12.15], [5.134, 10.252, 9.558], [8.444, 2.309, 5.94], [2.568, 6.589, 23.899], [2.596, 0.232, 20.214], [2.564, 1.34, 23.902], [4.28, 2.529, 14.978], [6.066, 9.029, 23.958], [2.543, 2.731, 19.745], [4.313, 1.38, 21.948], [3.447, 6.763, 15.661], [9.566, 5.218, 22.428], [4.316, 2.633, 23.532], [0.817, 7.882, 23.529], [9.46, 4.244, 18.409], [7.815, 7.882, 23.529], [6.657, 1.243, 16.031], [0.785, 6.847, 19.848], [9.639, 2.762, 19.96], [7.815, 1.382, 21.947], [0.816, 2.632, 23.53], [0.795, 1.572, 19.826], [2.567, 9.03, 23.961], [9.269, 4.493, 16.351], [0.818, 4.103, 22.141], [0.812, 1.381, 21.946], [2.566, 3.781, 23.959], [9.565, 6.586, 23.9], [7.813, 6.632, 21.945], [9.399, 0.516, 16.25], [2.654, 9.465, 18.445], [6.064, 6.589, 23.899], [9.566, 3.778, 23.953], [0.642, 8.024, 18.076], [2.568, 10.468, 22.433], [9.48, 9.43, 18.659], [6.066, 1.34, 23.902], [6.066, 5.218, 22.428], [6.364, 4.5, 16.297], [9.584, 8.048, 20.121], [7.817, 6.85, 19.857], [4.32, 1.623, 19.792], [7.816, 9.355, 22.142], [6.066, 10.469, 22.432], [9.567, 9.026, 23.953], [6.067, 3.78, 23.956], [7.814, 1.686, 19.819], [4.314, 6.63, 21.942], [7.791, 0.197, 18.477], [6.08, 8.009, 20.218], [5.994, 2.773, 19.907], [6.068, 5.488, 20.224], [4.316, 4.103, 22.142], [4.316, 7.88, 23.53], [0.628, 2.807, 17.9], [4.329, 5.413, 18.337], [7.816, 2.633, 23.53], [6.119, 9.402, 18.785], [6.159, 4.26, 18.37], [4.316, 9.353, 22.143], [2.558, 5.473, 20.216], [2.657, 4.266, 18.367], [4.337, 6.833, 19.824], [9.568, 10.468, 22.43], [0.82, 9.354, 22.143], [2.566, 5.218, 22.429], [7.816, 4.105, 22.14], [6.014, 0.248, 20.327], [7.819, 5.523, 18.365], [4.496, 10.178, 15.563], [9.587, 0.226, 20.289], [2.497, 1.062, 16.62], [9.566, 1.336, 23.902], [0.815, 6.629, 21.945], [9.598, 5.482, 20.214], [8.99, 4.475, 13.681], [2.285, 4.795, 16.442], [2.65, 8.726, 13.582], [1.651, 6.736, 16.611], [5.814, 2.081, 9.536], [2.526, 8.014, 19.876], [7.636, 4.381, 11.988], [0.524, 6.681, 15.31], [4.694, 1.461, 16.278], [4.447, 8.262, 18.296], [7.836, 3.003, 18.248], [7.491, 2.51, 12.285], [7.885, 4.993, 15.128], [0.737, 0.125, 18.34], [0.867, 5.522, 18.263], [3.78, 8.521, 15.033], [4.469, 4.812, 14.799], [7.865, 6.864, 14.987], [0.676, 2.396, 14.952], [0.74, 4.53, 14.304], [2.408, 8.726, 16.516], [0.707, 1.501, 16.454], [4.453, 0.25, 18.273], [6.527, 4.733, 13.58], [7.787, 8.246, 18.31]]}, "structure_after_r2SCAN": {"cell_angstrom": [10.5, 10.5, 29.0], "elements": "O O O O Si O O Si O O O Si O O Si O O Si O O O O O O O O O O Si O Si O Si O O Si O Si O O O O Si O Si O O Si O O Si Si Si O O Si O O O O O Si Si O Si Si O Si Si Si O O O O O O O O O O Hf Hf Hf Hf Hf O Hf O O Hf Hf O O O O O O O O Hf O O O Hf Hf O Hf O O Hf Hf O Hf O O Hf O O O O O O Hf O O Hf Hf Hf O O Hf Hf Hf O Hf O O O O O O O O O O O O Nb O O Nb O Nb O O O Nb O O Nb Ca O O Ca O Nb O O O", "tags": "0100001010110000100011001011011001110111011010101010100011111110001101102121212122212111221212222211221212211112222121111221121121112222111112211111111111111111111111111", "positions_angstrom": [[1.927, 1.31, 7.435], [7.516, 8.333, 12.671], [3.949, 4.829, 5.664], [0.362, 1.265, 5.314], [1.901, 1.433, 5.802], [4.692, 8.739, 5.18], [4.565, 2.69, 17.538], [2.369, 4.428, 5.794], [5.621, 7.638, 14.354], [0.579, 6.617, 7.238], [1.467, 6.738, 12.018], [2.391, 5.397, 11.749], [9.398, 4.539, 7.015], [5.057, 4.369, 7.864], [8.849, 8.543, 5.859], [2.846, 0.21, 5.288], [9.53, 0.691, 11.388], [0.757, 1.27, 8.551], [10.086, 7.746, 5.138], [2.122, 8.178, 5.659], [9.684, 9.012, 9.796], [9.227, 3.714, 10.882], [7.41, 8.107, 5.226], [7.438, 3.297, 8.24], [6.306, 4.365, 10.377], [5.612, 6.641, 6.473], [4.717, 7.705, 8.974], [3.167, 8.382, 10.91], [5.364, 5.053, 6.434], [1.301, 4.21, 11.419], [6.476, 0.592, 9.786], [6.166, 9.104, 7.298], [8.04, 3.655, 6.763], [6.947, 0.264, 11.304], [0.147, 5.205, 9.331], [8.37, 8.935, 8.857], [9.86, 1.13, 7.747], [10.481, 10.06, 10.712], [8.372, 0.531, 13.692], [0.658, 2.662, 9.374], [2.357, 2.89, 5.24], [0.798, 9.298, 11.876], [7.133, 7.47, 11.304], [6.804, 4.389, 5.952], [8.122, 0.984, 12.167], [1.598, 4.3, 7.249], [5.531, 7.2, 11.412], [5.981, 8.136, 5.99], [7.536, 9.202, 15.268], [1.528, 5.65, 5.039], [8.076, 0.235, 15.239], [9.491, 1.085, 6.16], [6.047, 3.579, 8.986], [8.904, 10.156, 5.708], [3.611, 9.394, 7.486], [0.962, 7.053, 5.72], [2.974, 4.903, 13.133], [7.676, 10.458, 8.841], [7.367, 8.074, 9.812], [1.062, 0.185, 9.688], [8.048, 6.162, 11.446], [7.21, 7.995, 14.231], [4.238, 7.244, 10.427], [8.875, 8.168, 7.434], [4.966, 9.235, 8.377], [0.256, 5.11, 7.753], [3.451, 5.809, 10.572], [0.181, 3.895, 10.279], [3.306, 9.262, 5.886], [2.004, 8.255, 12.013], [5.141, 10.205, 9.591], [8.444, 2.309, 5.94], [2.739, 6.438, 23.523], [2.803, 0.068, 19.835], [2.735, 1.189, 23.526], [4.377, 2.35, 14.701], [6.237, 8.878, 23.582], [2.689, 2.568, 19.403], [4.484, 1.228, 21.572], [3.534, 6.588, 15.492], [9.737, 5.067, 22.051], [4.487, 2.482, 23.156], [0.988, 7.73, 23.153], [9.631, 4.045, 18.086], [7.986, 7.731, 23.153], [6.803, 1.123, 15.806], [0.9, 6.689, 19.458], [9.832, 2.589, 19.623], [7.986, 1.231, 21.571], [0.987, 2.48, 23.154], [0.959, 1.356, 19.459], [2.738, 8.879, 23.585], [9.483, 4.258, 16.048], [0.988, 3.952, 21.765], [0.983, 1.23, 21.57], [2.737, 3.63, 23.583], [9.736, 6.435, 23.524], [7.984, 6.481, 21.569], [9.547, 0.279, 16.034], [2.962, 9.46, 17.97], [6.235, 6.438, 23.523], [9.737, 3.626, 23.577], [0.448, 7.634, 17.597], [2.739, 10.317, 22.056], [9.636, 9.206, 18.266], [6.237, 1.189, 23.526], [6.237, 5.067, 22.052], [6.519, 4.285, 16.02], [9.733, 7.905, 19.805], [7.971, 6.681, 19.489], [4.502, 1.498, 19.469], [7.986, 9.204, 21.766], [6.237, 10.318, 22.056], [9.738, 8.875, 23.577], [6.238, 3.629, 23.58], [8.0, 1.496, 19.464], [4.485, 6.479, 21.566], [7.966, 0.015, 18.121], [6.217, 7.85, 19.845], [6.173, 2.622, 19.598], [6.231, 5.341, 19.858], [4.487, 3.952, 21.766], [4.486, 7.729, 23.153], [0.76, 2.516, 17.542], [4.5, 5.268, 17.974], [7.987, 2.482, 23.154], [6.317, 9.238, 18.421], [6.332, 4.091, 18.066], [4.487, 9.202, 21.767], [2.744, 5.343, 19.862], [2.842, 4.099, 18.035], [4.462, 6.707, 19.417], [9.738, 10.317, 22.054], [0.991, 9.203, 21.767], [2.737, 5.067, 22.053], [7.986, 3.954, 21.764], [6.207, 0.091, 19.974], [7.997, 5.341, 18.005], [4.629, 9.978, 15.369], [9.756, 0.064, 19.916], [2.706, 0.776, 16.482], [9.737, 1.185, 23.526], [0.986, 6.478, 21.569], [9.736, 5.323, 19.865], [9.083, 4.368, 13.458], [2.39, 4.563, 16.125], [2.772, 8.612, 13.421], [1.667, 6.518, 16.289], [5.792, 2.03, 9.458], [2.612, 7.847, 19.264], [7.637, 4.316, 11.824], [0.646, 6.418, 14.914], [4.85, 1.301, 15.997], [4.651, 8.142, 17.864], [8.0, 2.82, 17.928], [7.516, 2.454, 12.262], [8.046, 4.879, 14.927], [0.916, -0.166, 18.007], [1.022, 5.258, 17.966], [3.9, 8.317, 14.849], [4.585, 4.672, 14.598], [8.068, 6.758, 14.844], [0.908, 2.03, 14.638], [0.85, 4.215, 14.036], [2.402, 8.528, 16.24], [0.878, 1.189, 16.164], [4.726, 0.147, 17.949], [6.629, 4.741, 13.437], [7.935, 8.046, 17.954]]}, "run_times": ["melt and quench of 2 cells with the learned potential PET-MAD, 64 runs (169 atoms): 3,051 to 6,367 s each on 4 vCPUs (AMD EPYC).", "r²SCAN relaxation, 128 runs (169 atoms): 98 to 828 s each on 16 vCPUs (AMD EPYC, Intel Xeon).", "HSE06 single point, 3 runs (169 atoms): 492 to 898 s each on 16 vCPUs (AMD EPYC, Intel Xeon)."]}